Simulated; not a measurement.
{"formula": "MgTe0.896Se0.104", "space_group": "P6_3mc", "property": "random alloy", "of": {"alloy": "MgTe1-xSex", "x": 0.104}, "method": {"name": "r²SCAN+rVV10 on a special quasirandom cell of 96 atoms, at 0 K and without the entropy of mixing; the gap is HSE06's without spin–orbit coupling, self-consistent on one k-point, plus what a dense mesh adds in the end members, and with degenerate band edges averaged", "program": "The DFT code, and icet 4.0 for the arrangement", "known_error": "In our tests on 14 alloys of tetrahedral semiconductors, the gap (with spin–orbit coupling, where that was calculated) was on average 0.2 eV narrower than the measured one (mostly at low temperature); outside the nitrides the bowing was on average 0.1 eV off, and usually too small; and six alloys' interaction parameters lay on average 0.03 eV from those fitted to phase diagrams, usually above."}, "notes": ["The distances are means over each shared site's 4 nearest atoms.", "The formation energy is relative to hcp Mg, trigonal Te and trigonal Se."], "values": {"band_gap_eV": 3.25, "band_gap_with_spin_orbit_eV": 3.01, "gap_type": "direct", "valence_top_at": "Γ", "conduction_bottom_at": "Γ", "bowing_at_this_x_eV": 1.64, "end_members_gaps_in_this_structure_eV": {"MgTe": 3.38, "MgSe": 3.68}, "mixing_energy_meV_per_atom": 5.6, "interaction_parameter_eV_per_shared_site": 0.121, "formation_energy_eV_per_atom": -1.068, "density_g_per_cm3": 3.74, "volume_Å3_per_atom": 32.56, "volume_above_vegards_law_percent": -0.1, "mean_nearest_neighbour_distances_Å": {"Mg–Te": 2.79, "Mg–Se": 2.61}}, "structure": {"cell": {"a": 4.52, "c": 7.361}, "sites": [["Mg", "2b", "1/3", "2/3", 0], [{"Te": 0.896, "Se": 0.104}, "2b", "1/3", "2/3", 0.3763]], "relaxed_in": "r²SCAN+rVV10", "starting_structure": "one between the relaxed MgTe and MgSe, both begun in the structure of MgTe, which is a measured one from the Crystallography Open Database"}, "ground_state": {"method": "r²SCAN+rVV10", "program": "dft", "energy_above_hull_meV_per_atom": 6}, "notes_on_the_results": {"notes": ["The gap with spin–orbit coupling is HSE06's, less the 0.24 eV that the coupling takes from r²SCAN+rVV10's gap in this cell.", "The structure is the supercell's average, in MgTe's symmetry, and the atoms lie up to 0.22 Å from its sites. A learned potential took the relaxation's first steps, and DFT finished it."]}, "run_times": {"this_property": ["r²SCAN+rVV10 single point, 3 runs (4 atoms): from 4 s (75 k-points) to 5 s (320 k-points) on 4 vCPUs (Intel Xeon 6975P-C), summing to 14 s.", "r²SCAN+rVV10 relaxation (4 atoms, 75 k-points, 4 steps): 7 s on 4 vCPUs (AMD EPYC 9R45).", "r²SCAN+rVV10 single point with band energies, 2 runs (4 atoms, 75 k-points): 4 s (bands at 3 k-points) and 14 s (bands at 60 k-points) on 4 vCPUs (Intel Xeon).", "r²SCAN+rVV10+SOC single point with band energies (4 atoms, 75 k-points, bands at 9 k-points): 8 s on 4 vCPUs (Intel Xeon 6975P-C).", "r²SCAN+rVV10+SOC single point with band energies (4 atoms, 75 k-points, with a search for the band edges over many further k-points): 5 s on 16 vCPUs (AMD EPYC).", "The learned potential PET-MAD, first guess at the structure, which DFT may not use (4 atoms): 12 s on 4 vCPUs (Intel Xeon).", "r²SCAN+rVV10 single point, 4 runs (4 atoms): from 5 s (486 k-points) to 7 s (144 k-points, spin-polarised) on 4 vCPUs (AMD EPYC), summing to 23 s.", "r²SCAN+rVV10 relaxation (4 atoms, 144 k-points, 4 steps): 7 s on 4 vCPUs (AMD EPYC).", "r²SCAN+rVV10 relaxation (96 atoms, 2×2×2 k-mesh, 4 steps): 2.8 min on 16 vCPUs (AMD EPYC).", "r²SCAN+rVV10 single point with band energies, 4 runs (4 atoms): from 4 s (24 k-points, bands at 4 k-points) to 7 s (144 k-points, bands at 64 k-points) on 4 vCPUs (AMD EPYC), summing to 20 s.", "r²SCAN+rVV10 single point with band energies (96 atoms, 1 k-point, bands at 1 k-point): 36 s on 16 vCPUs (AMD EPYC).", "The learned potential PET-MAD, relaxations of the shaken end members, with the choice of their supercell (96 atoms): 48 s on 4 vCPUs (Intel Xeon).", "HSE06 single point with band energies (4 atoms, 48 k-points, bands at 4 k-points): 11 s on 16 vCPUs (AMD EPYC).", "HSE06 single point with band energies, 3 runs (4 atoms, bands at 4 k-points): from 12 s (75 k-points) to 17 s (24 k-points) on 16 vCPUs (AMD EPYC), summing to 45 s.", "icet and the learned potential PET-MAD, search for a special quasirandom structure, and its relaxation to start DFT from (96 atoms): 39 s on 4 vCPUs (AMD EPYC).", "r²SCAN+rVV10+SOC single point with band energies, 2 runs (4 atoms, 24 k-points, bands at 4 k-points): 8 to 12 s each on 4 vCPUs (AMD EPYC).", "r²SCAN+rVV10+SOC single point with band energies (96 atoms, 1 k-point, bands at 1 k-point): 2.1 min on 16 vCPUs (AMD EPYC).", "HSE06 single point with unfolded bands (96 atoms, 1 k-point, bands at 1 k-point): 23 min on 32 vCPUs (AMD EPYC).", "Together these used 14 vCPU-hours.", "Of these, the runs added for a random alloy's supercell (methods run: r²SCAN+rVV10, a learned potential, HSE06, r²SCAN+rVV10+SOC) used 14 vCPU-hours.", "A calculation may also rest on runs that weren't added for it.", "Its runs, timed or not, include those on its pure end members."]}}